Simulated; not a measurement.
{"formula": "LaSc2In2", "space_group": "P4/mbm", "property": "orbital make-up of the electronic states", "method": {"name": "r²SCAN, with Löwdin's projections of the states", "program": "our DFT code", "known_error": "In our tests on 61 crystals, our DFT code and VASP agreed within 0.05 eV on a centre and 1 point on a share nine times in ten, but another choice of orbitals often changes a share by 10 to 60% of itself, and typically moves a centre by 0.1 eV, or by 0.3 for an early metal's d and 0.7 for a metal's p."}, "notes": ["Our DFT code projects the states on free atoms' orbitals, made orthogonal by Löwdin's method, and our own script averages over energy, so counts and shares are approximate.", "A shell's centre is the mean energy of the middle 80% of its filled states, over all its element's atoms, and its marks are the means around their 10% and 90% points. Its count includes its share of the bonds, so a formally empty shell has one too.", "Energies are from the Fermi level, and states are counted down to −12 eV, or −17 for La 5d, Sc 3d, In 5s and In 5p. A shell may have gaps between its marks, so its centre is a mean and needn't be a level. Weight in a distant band can pull a mark far out, and the centre too.", "Densities of states are of both spins, and are converged to about 5%, except beside narrow peaks and in dips. Those at the Fermi level are averaged over about 0.1 eV, so beside a steep edge they take in its tail.", "The rest of the states lies in shells that aren't named, such as most elements' outer s, or in no orbital, as between the atoms. Most metals' empty p shells aren't projected on, so their neighbours' counts and shares take in part of that weight.", "The d shells of La and Sc are wide enough to take in part of the neighbours' states, so their weight in the filled states and at the Fermi level can be too high.", "The f shell of La is empty in the free atom, so its count is mixed in from other states, and its weight in the filled states and at the Fermi level depends much on the projection.", "These states are calculated without spin–orbit coupling, which would split In 5p."], "structure": {"cell": {"a": 8.874, "c": 3.222}, "sites": [["La", "2a", 0, 0, 0], ["Sc", "4g", 0.123, 0.623, 0], ["In", "4h", 0.3267, 0.8267, 0.5]], "relaxed_in": "r²SCAN", "starting_structure": "a calculated one from the Alexandria database"}, "values": {"filled_shells": {"La 5d": {"electrons_per_atom": 2.3, "centre_eV": -1.4, "lower_mark_eV": -4.7, "upper_mark_eV": -0.2}, "La 4f": {"electrons_per_atom": 0.1, "centre_eV": -0.98, "lower_mark_eV": -3.0, "upper_mark_eV": -0.1}, "Sc 3d": {"electrons_per_atom": 1.8, "centre_eV": -1.37, "lower_mark_eV": -4.3, "upper_mark_eV": -0.2}, "In 5s": {"electrons_per_atom": 1.2, "centre_eV": -5.87, "lower_mark_eV": -7.3, "upper_mark_eV": -3.2}, "In 5p": {"electrons_per_atom": 2.5, "centre_eV": -2.06, "lower_mark_eV": -4.9, "upper_mark_eV": -0.8}}, "states_at_the_fermi_level_per_eV_per_atom": 0.86, "mean_states_per_eV_per_atom_in_ranges_from_the_fermi_level": {"−1.5 to 0 eV": 0.73, "−0.3 to 0 eV": 0.99, "0 to 0.3 eV": 1.01, "0 to 1.5 eV": 1.11}, "shares_at_the_fermi_level_percent": {"Sc 3d": 50, "La 5d": 23, "In 5p": 16, "La 4f": 3, "In 5s": 2, "the rest": 5}, "states_at_the_fermi_level_per_eV_per_atom_of_its_element": {"La 5d": 0.97, "La 4f": 0.13, "Sc 3d": 1.08, "In 5s": 0.05, "In 5p": 0.35}}, "ground_state": {"method": "r²SCAN", "program": "our DFT code", "energy_above_hull_meV_per_atom": 80, "magnetic_order": "none"}, "notes_on_the_results": {"notes": ["Within 1.5 eV of the Fermi level the density of states, per eV and atom and averaged over about 0.1 eV, is highest (1.71) at the upper end of that range. Within 1.5 eV of the Fermi level it is lowest (0.37) at −0.60 eV."]}, "run_times": {"this_property": ["Our DFT code, r²SCAN single point with density of states (10 atoms, 176 k-points, 1,280-point k-mesh for the density of states): 24 s on 16 vCPUs (AMD EPYC)."]}}